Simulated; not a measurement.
{"material": "amorphous SnO₂", "defect": "Ta in place of Sn", "method": "These results are calculated by density functional theory, in the hybrid HSE06 unless a key names another functional. The film is modelled by 6 periodic cells, with no surface, which were chosen from 8 for a low energy and a wide gap. First the learned potential PET-MAD-S 1.6 quenched them from the melt at about 60 K/ps, with springs to keep hot anions from pairing. r²SCAN then aged each by keeping whichever of over 100 local disturbances lowered it, and r²SCAN+rVV10 relaxed it to zero stress. Plain r²SCAN then relaxed its atoms once more. Each site is a random Sn atom of a cell. The film only relaxes about the defect, and isn't melted or annealed with it, so an impurity that was there during growth may be bonded otherwise. Our plane-wave PAW DFT code relaxed each charge at fixed volume and spin, first in r²SCAN (500 eV) from distorted starts and from the neighbouring charges' structures, and then in HSE06 (450 eV) from the best of those, at the k-point (¼, ¼, ¼), with Γ too for the band edges. Spin–orbit coupling and zero-point motion are left out. Charged cells have Kumagai and Oba's correction, and vertical levels that of Gake et al., both in our own code, with the film's dielectric constants from perturbation theory in r²SCAN, at Γ in one to three of its cells.", "known_error": "In our tests, mostly on vacancies, H and main-group guests in oxides and nitrides, a site's thermodynamic level in HSE06 moved by 0.05 eV in VASP at the same structures (root mean square), by 0.2 in a cell four times as large, and by 0.2 with 60% more starts, which moved a mean of six sites by 0.1. Most hardly moved, and a few by 1 eV or more. Those starts moved HSE06's vertical levels by 0.4 eV, and formation energies in both HSE06 and r²SCAN by 0.2, apart from two sites in Si₃N₄. Where we compared them, HSE06's gaps of such cells lay from about 1.5 eV under measured ones (SiO₂ and AlN) to about 1 over (Nb₂O₅), so whether a level near an edge is in a real film's gap isn't settled.", "check_against_measurements": "In HSE06, eleven vertical levels in amorphous oxides were 0.9 eV from measured absorption, photoemission and detrapping energies (root mean square), which misses our bar of 0.6, though an absorption also has the attraction that these leave out. The error in a change was 1.2 eV, against 2.1 for predicting none. HSE06's thermodynamic levels in two silicate glasses failed against redox potentials in melts: under 80% of pairs were in order, and changes were worse than predicting none. A melt compensates each charge and these cells don't, and the errors follow the defect's charge, by about 1 eV for each unit.", "definitions": "A level is the Fermi level at which two relaxed charges are equal in energy, whatever barrier lies between them. A vertical level keeps the atoms of its first charge, and has no attraction between electron and hole. Each method's edges are its own highest filled and lowest empty levels of the same cell with nothing added. They can be tail states, and they and the film's own traps can lie on the miscoordinated atoms that a fast quench leaves. U is the level at which a charge gains an electron less that at which it loses one. It is given only at sites where every carrier is on or beside the defect, and the spin on the Ta changes in both steps with no bond between anions made or broken, so its mean needn't be the difference of the mean levels. A carrier counts as spread if under about half of it lies in a sphere of 15 atoms' volume. So small a cell can't hold a shallow, hydrogen-like state. A state with no unpaired electron is spin-restricted. Each method has its own state of each charge, which is the lowest that it found, except that one with a spread carrier has to be 0.7 eV lower to count, and one with a carrier trapped elsewhere 0.5 eV. Charges that weren't tried can be lower, as the film itself can trap further carriers. A bond is any contact within 0.45 Å of the covalent radii's sum that no third atom bridges at over 80°. Formation energies have the Fermi level at the method's own valence edge, and exchange atoms with bcc Ta and grey Sn. They leave out what the glass itself gained, where undoing the defect shows a gain. If the Ta held all the change, its formal valence would be the charge plus 4. An atom's spin or share is that in its Voronoi cell.", "charges_tried": ["+1", "0", "−1"], "site": "5 of 6", "place_angstrom": [1.85, 6.11, 4.68], "bonds_of_the_Sn_that_was_there_in_r2scan": "O at 2.00, O at 2.01, O at 2.01, O at 2.07, O at 2.11, O at 2.19 Å", "the_host_cells_atoms_by_number_of_bonds_in_r2scan": {"O": {"2": 4, "3": 64, "4": 2}, "Sn": {"5": 5, "6": 27, "7": 3}}, "structure_before_relaxing_made_from_the_r2scan_host": {"lattice_angstrom": [[10.999, 0.039, -0.393], [0.041, 11.011, -0.173], [-0.396, -0.174, 11.246]], "positions_angstrom": {"O1": [5.16, 1.58, 5.37], "O2": [10.56, 9.31, 7.0], "O3": [10.29, 1.19, 9.83], "O4": [6.79, 6.01, 6.12], "O5": [5.64, 6.59, 3.9], "O6": [10.06, 11.08, 2.39], "O7": [3.19, 2.37, 7.11], "O8": [4.18, -0.29, 0.01], "O9": [5.4, 4.5, 10.66], "O10": [1.7, 9.64, 9.45], "O11": [12.05, 3.11, 1.48], "O12": [3.47, 4.23, 0.75], "O13": [0.71, -0.47, 5.61], "O14": [5.01, 7.01, 1.04], "O15": [10.18, 3.04, 3.73], "O16": [3.31, -0.36, 6.26], "O17": [2.47, 1.65, 10.65], "O18": [0.28, 3.88, 10.77], "O19": [10.92, 8.22, 2.92], "O20": [6.05, 0.03, 3.62], "O21": [4.63, 1.61, 9.23], "O22": [2.58, 7.55, 3.49], "O23": [3.5, 5.84, 5.89], "O24": [7.61, 5.75, 9.21], "O25": [5.0, 4.12, 6.96], "O26": [7.13, 2.93, 7.79], "O27": [7.72, 1.89, 2.9], "O28": [1.8, 4.01, 5.3], "O29": [8.83, 4.14, 5.63], "O30": [1.65, 6.18, 11.36], "O31": [4.66, 9.42, 1.79], "O32": [8.1, 6.83, 0.45], "O33": [9.49, 3.71, 8.27], "O34": [7.95, 8.96, 8.23], "O35": [3.22, 4.44, 9.3], "O36": [4.24, 3.69, 3.84], "O37": [2.08, 5.08, 2.97], "O38": [7.77, 4.01, 1.56], "O39": [9.13, 8.02, 5.48], "O40": [1.6, 7.79, 5.93], "O41": [6.19, 11.22, 7.11], "O42": [0.93, 4.31, 7.7], "O43": [1.56, 1.57, 4.4], "O44": [6.83, 9.16, 5.61], "O45": [9.15, 0.39, 7.73], "O46": [7.7, 10.98, 0.9], "O47": [7.83, 8.57, 2.98], "O48": [0.97, 6.83, 8.59], "O49": [8.4, 6.04, 3.49], "O50": [4.33, 9.01, 4.5], "O51": [-0.01, 5.86, 5.43], "O52": [10.19, 6.53, 10.22], "O53": [1.21, 0.37, 1.1], "O54": [1.89, 8.91, 0.87], "O55": [4.59, 9.71, 8.84], "O56": [9.59, 6.15, 7.47], "O57": [-0.06, 1.91, 6.45], "O58": [7.27, 0.79, 9.9], "O59": [8.19, 2.99, 10.65], "O60": [1.47, 0.69, 8.34], "O61": [5.68, 2.21, 1.03], "O62": [6.97, 8.93, -0.85], "O63": [1.99, 10.18, 3.09], "O64": [9.65, 8.79, 0.7], "O65": [3.67, 1.5, 2.64], "O66": [10.3, 5.55, 1.67], "O67": [3.43, 7.5, 10.03], "O68": [6.59, 3.73, 4.27], "O69": [8.82, 11.02, 4.71], "O70": [10.29, 9.07, 9.7], "Sn71": [8.4, 3.98, 3.48], "Sn72": [6.51, 10.19, 8.89], "Sn73": [2.29, 9.3, 4.84], "Sn74": [5.34, 10.54, 5.31], "Sn75": [7.97, 4.87, 7.37], "Sn76": [5.09, 8.84, -0.18], "Sn77": [0.31, 9.62, 1.94], "Sn78": [-0.17, 5.15, 9.22], "Sn79": [7.42, 7.38, 4.67], "Sn80": [8.59, 1.99, 8.88], "Sn81": [2.4, 3.07, 3.42], "Sn82": [10.82, 3.91, 5.6], "Sn83": [-0.12, -0.47, 9.06], "Sn84": [3.07, -0.22, 1.71], "Sn85": [10.83, 7.4, 6.47], "Sn86": [3.59, 5.68, 10.91], "Sn87": [5.25, 4.98, 5.13], "Sn88": [5.58, 2.09, 3.35], "Sn89": [7.99, 10.62, 2.82], "Sn90": [7.33, 4.84, 11.03], "Sn91": [1.1, 7.9, 10.33], "Sn92": [2.93, 4.38, 7.31], "Sn93": [3.11, 0.05, 9.41], "Sn94": [8.58, 7.84, 10.12], "Sn95": [8.66, 9.8, 6.38], "Sn96": [4.52, 3.03, -0.44], "Sn97": [9.34, 7.26, 2.1], "Sn98": [-0.47, 0.97, 4.65], "Sn99": [4.43, 7.76, 2.85], "Sn100": [1.85, 1.08, 6.4], "Sn101": [1.06, 2.13, 0.14], "Sn102": [5.31, 2.14, 7.32], "Sn103": [7.63, 1.91, 0.76], "Sn104": [12.01, 5.13, 0.87], "Ta105": [1.85, 6.11, 4.68]}}, "gap_in_hse06_ev": 2.3, "gap_in_r2scan_ev": 1.23, "levels": [{"charges": "+1/0", "above_valence_edge_in_hse06_ev": 2.79, "below_conduction_edge_in_hse06_ev": -0.49, "notes_on_hse06": ["Here it lies above the conduction edge, so charge 0 is at best metastable.", "Here a carrier lies mainly on the film's atoms beyond the defect's first neighbours at charge 0, in a trap that the film has anyway or that the defect made."]}, {"charges": "0/−1", "above_valence_edge_in_hse06_ev": 2.76, "below_conduction_edge_in_hse06_ev": -0.47, "notes_on_hse06": ["Here it lies above the conduction edge, so charge −1 is at best metastable.", "Here a carrier lies mainly on the film's atoms beyond the defect's first neighbours at charge 0 and −1, in a trap that the film has anyway or that the defect made."]}, {"charges": "+1/−1", "above_valence_edge_in_hse06_ev": 2.78, "below_conduction_edge_in_hse06_ev": -0.48, "notes_on_hse06": ["Here it lies above the conduction edge, so charge −1 is at best metastable.", "Here a carrier lies mainly on the film's atoms beyond the defect's first neighbours at charge −1, in a trap that the film has anyway or that the defect made."]}], "states_in_hse06": [{"charge": "+1", "unpaired_electrons": 0, "lowest_of_the_charges_tried_at_fermi_levels": "throughout the gap", "formation_energy_in_r2scan_ev": -6.32, "correction_included_in_hse06_ev": 0.13, "bonds_of_the_added_Ta": "O at 1.95, O at 1.99, O at 2.00, O at 2.08, O at 2.11, O at 2.11, O at 2.20 Å", "other_minima": [{"uncorrected_energy_over_this_in_hse06_ev": 0.16, "unpaired_electrons": 0}], "unpaired_electrons_tried_in_either_method": [0], "starts": {"HSE06": 2, "r²SCAN": 7}, "largest_force_ev_per_angstrom": 0.038, "relaxed_positions_of_atoms_that_moved_over_0.15_angstrom": {"O7": [3.15, 2.56, 6.95], "O11": [11.94, 3.18, 1.38], "O15": [10.01, 2.96, 3.68], "O18": [0.41, 3.76, 10.6], "O19": [10.96, 8.08, 2.96], "O27": [7.54, 1.92, 2.92], "O28": [1.34, 4.4, 4.65], "O30": [1.65, 6.15, 11.21], "O37": [2.14, 5.31, 2.6], "O38": [7.93, 3.99, 1.52], "O40": [1.39, 7.71, 5.65], "O42": [0.95, 4.4, 7.49], "O43": [1.56, 1.72, 4.38], "O51": [-0.25, 5.96, 5.37], "O52": [10.1, 6.07, 10.38], "O64": [9.76, 8.67, 0.71], "O66": [10.68, 5.81, 2.08], "O70": [10.35, 8.8, 9.6], "Sn81": [2.32, 3.23, 3.28], "Sn82": [10.78, 3.96, 5.45], "Sn91": [1.29, 7.91, 10.28], "Sn92": [3.0, 4.53, 7.38], "Sn94": [8.65, 7.67, 10.08], "Sn104": [11.88, 5.16, 0.6], "Ta105": [1.08, 6.35, 3.95]}}, {"charge": "0", "unpaired_electrons": 1, "carriers": "some trapped elsewhere in the film", "bonds_of_the_added_Ta": "O at 1.94, O at 1.99, O at 2.00, O at 2.08, O at 2.09, O at 2.10, O at 2.21 Å", "atoms_with_most_spin": [{"atom": "Sn94", "spin": 0.33, "from_the_added_atom_angstrom": 5.7, "bonds": "O at 2.14, O at 2.15, O at 2.20, O at 2.25, O at 2.44 Å"}], "other_minima": [{"uncorrected_energy_over_this_in_hse06_ev": 0.31, "unpaired_electrons": 1, "carriers": "some spread over the cell"}], "unpaired_electrons_tried_in_either_method": [1], "starts": {"HSE06": 4, "r²SCAN": 11}, "largest_force_ev_per_angstrom": 0.025, "relaxed_positions_of_atoms_that_moved_over_0.15_angstrom": {"O6": [10.11, 10.96, 2.48], "O7": [3.15, 2.56, 6.97], "O11": [11.92, 3.19, 1.39], "O15": [10.02, 2.97, 3.69], "O18": [0.48, 3.74, 10.59], "O19": [10.97, 8.07, 3.0], "O24": [7.53, 5.62, 9.19], "O27": [7.57, 1.91, 2.94], "O28": [1.35, 4.4, 4.67], "O34": [7.94, 9.09, 8.13], "O37": [2.12, 5.31, 2.61], "O38": [7.94, 3.97, 1.53], "O40": [1.39, 7.7, 5.69], "O42": [0.96, 4.41, 7.5], "O43": [1.56, 1.73, 4.39], "O46": [7.84, 11.0, 0.96], "O51": [-0.26, 5.96, 5.39], "O52": [10.09, 5.95, 10.45], "O64": [9.8, 8.66, 0.76], "O66": [10.67, 5.8, 2.12], "O68": [6.45, 3.78, 4.25], "O70": [10.45, 8.87, 9.68], "Sn81": [2.31, 3.24, 3.28], "Sn91": [1.35, 7.94, 10.28], "Sn92": [3.01, 4.53, 7.4], "Sn94": [8.7, 7.7, 10.14], "Sn104": [11.85, 5.16, 0.6], "Ta105": [1.07, 6.34, 3.97]}}, {"charge": "−1", "unpaired_electrons": 0, "carriers": "some trapped elsewhere in the film", "correction_included_in_hse06_ev": 0.11, "bonds_of_the_added_Ta": "O at 1.94, O at 1.99, O at 2.02, O at 2.07, O at 2.07, O at 2.09, O at 2.24 Å", "trapped_pairs": [{"what": "a pair of electrons", "mainly_on": [{"atom": "Sn94", "share": 0.34, "from_the_added_atom_angstrom": 5.9, "bonds": "O at 2.21, O at 2.31, O at 2.39, O at 2.42 Å"}]}], "other_minima": [{"uncorrected_energy_over_this_in_hse06_ev": 0.74, "unpaired_electrons": 2, "carriers": "some away from the defect"}], "unpaired_electrons_tried_in_either_method": [0, 2], "starts": {"HSE06": 4, "r²SCAN": 18}, "largest_force_ev_per_angstrom": 0.039, "relaxed_positions_of_atoms_that_moved_over_0.15_angstrom": {"O6": [10.14, 10.95, 2.48], "O7": [3.17, 2.56, 6.97], "O9": [5.44, 4.5, 10.84], "O10": [1.84, 9.62, 9.25], "O11": [11.92, 3.15, 1.38], "O17": [2.59, 1.56, 10.73], "O18": [0.66, 3.7, 10.54], "O19": [10.99, 8.05, 3.02], "O24": [7.4, 5.46, 9.1], "O26": [7.2, 2.8, 7.69], "O28": [1.37, 4.4, 4.69], "O32": [8.06, 6.72, 0.59], "O33": [9.54, 3.58, 8.19], "O34": [7.88, 9.17, 8.07], "O37": [2.11, 5.29, 2.6], "O38": [8.05, 3.94, 1.52], "O40": [1.39, 7.69, 5.73], "O42": [0.99, 4.43, 7.52], "O43": [1.59, 1.72, 4.39], "O45": [9.31, 0.42, 7.68], "O46": [7.91, 11.02, 0.96], "O48": [0.85, 6.8, 8.7], "O51": [-0.26, 5.95, 5.41], "O52": [9.95, 5.6, 10.56], "O54": [2.04, 8.91, 0.91], "O55": [4.56, 9.79, 8.65], "O64": [9.86, 8.63, 0.79], "O66": [10.68, 5.78, 2.16], "O68": [6.46, 3.79, 4.21], "O70": [10.57, 9.04, 9.79], "Sn76": [5.11, 8.8, -0.04], "Sn78": [-0.17, 4.99, 9.19], "Sn81": [2.32, 3.24, 3.28], "Sn90": [7.46, 4.8, 10.96], "Sn91": [1.38, 7.99, 10.29], "Sn92": [3.03, 4.53, 7.41], "Sn104": [11.83, 5.1, 0.6], "Ta105": [1.06, 6.33, 3.97]}}]}